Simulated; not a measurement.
{"series": "Competing phases: rutile TiO₂ with 1 Al for Ti in 16 formula units, made neutral, in the lowest arrangement found, stress-free", "what_changes": "what makes it neutral", "about": "These values are gathered from the members' own records, and the series may have further members that aren't given here. A pair of members is compared in the methods that have both. The methods disagree on it if two put it in opposite orders, each by more than any stated margin, and it's otherwise too close to tell if one is within that margin. Signs are counted likewise. A percentage is null where the mean size is within the margin. Agreement between methods doesn't show that they're right.", "quantities": [{"quantity": "the anatase phase's energy over the rutile one's, in meV per formula unit", "methods_and_checks": ["DFT in VASP at 0 K, in small ordered cells, from structures that the learned potential PET-MAD proposed. Each functional has its own relaxations, but for HSE06, which is on the r²SCAN+rVV10 structures. Of the checks against measurements that bear on such cells, r²SCAN+rVV10 passed none and missed 1, as the members' records say. A doped cell is one arrangement in one shape of cell, either of which can decide the sign of a change. Every method here puts undoped anatase, brookite and α-PbO₂-type TiO₂ below rutile, though all three are measured to lie above it."], "members": [{"member": "1 Cl for O", "r²SCAN+rVV10": 29.6, "PBEsol": -22.8, "LDA": 2.2, "HSE06": -50.1}, {"member": "1 F for O", "r²SCAN+rVV10": 13.6, "PBEsol": -43.4, "LDA": -15.4, "HSE06": -72.3}, {"member": "1 P for Ti", "r²SCAN+rVV10": 8.6, "PBEsol": -43.3, "LDA": -21.0, "HSE06": -71.0}, {"member": "1 Sb for Ti", "r²SCAN+rVV10": 35.7, "PBEsol": -24.8, "LDA": 5.8, "HSE06": -50.9}, {"member": "1 Ta for Ti", "r²SCAN+rVV10": 12.4, "PBEsol": -46.6, "LDA": -17.2, "HSE06": -77.4}, {"member": "1 V for Ti", "r²SCAN+rVV10": 18.0, "PBEsol": -37.5, "LDA": -11.7, "HSE06": -64.6}, {"member": "1 interstitial H", "r²SCAN+rVV10": 9.9, "PBEsol": -45.6, "LDA": -18.5, "HSE06": -75.2}, {"member": "1 interstitial Li", "r²SCAN+rVV10": -13.7, "PBEsol": -65.1, "LDA": -41.4, "HSE06": -98.4}], "agreement": {"margin": 1.5, "all methods": {"on_each_member's_sign": {"agree": 1, "disagree": 7}, "on_each_pair's_order": {"agree": 22, "disagree": 4, "too_close_to_tell": 2}}, "PBEsol against r²SCAN+rVV10": {"on_each_member's_sign": {"agree": 1, "disagree": 7}, "on_each_pair's_order": {"agree": 22, "disagree": 2, "too_close_to_tell": 4}, "mean_difference": -55.4, "mean_absolute_difference_as_percent_of_the_mean_size": 313.2, "mean_absolute_difference_in_changes_between_members_as_percent_of_their_mean_size": 23.7}, "LDA against r²SCAN+rVV10": {"on_each_member's_sign": {"agree": 3, "disagree": 5}, "on_each_pair's_order": {"agree": 25, "disagree": 0, "too_close_to_tell": 3}, "mean_difference": -28.9, "mean_absolute_difference_as_percent_of_the_mean_size": 163.5, "mean_absolute_difference_in_changes_between_members_as_percent_of_their_mean_size": 6.7}, "HSE06 against r²SCAN+rVV10": {"on_each_member's_sign": {"agree": 1, "disagree": 7}, "on_each_pair's_order": {"agree": 22, "disagree": 2, "too_close_to_tell": 4}, "mean_difference": -84.2, "mean_absolute_difference_as_percent_of_the_mean_size": 476.3, "mean_absolute_difference_in_changes_between_members_as_percent_of_their_mean_size": 24.4}}}, {"quantity": "the α-PbO₂-type phase's energy over the rutile one's, in meV per formula unit", "methods_and_checks": ["DFT in VASP at 0 K, in small ordered cells, from structures that the learned potential PET-MAD proposed. Each functional has its own relaxations, but for HSE06, which is on the r²SCAN+rVV10 structures. Of the checks against measurements that bear on such cells, r²SCAN+rVV10 passed none and missed 1, as the members' records say. A doped cell is one arrangement in one shape of cell, either of which can decide the sign of a change. Every method here puts undoped anatase, brookite and α-PbO₂-type TiO₂ below rutile, though all three are measured to lie above it."], "members": [{"member": "1 Cl for O", "r²SCAN+rVV10": -2.4, "PBEsol": 2.6, "LDA": -5.4, "HSE06": 17.0}, {"member": "1 F for O", "r²SCAN+rVV10": -16.3, "PBEsol": -11.9, "LDA": -19.0, "HSE06": 2.1}, {"member": "1 P for Ti", "r²SCAN+rVV10": -5.5, "PBEsol": -9.0, "LDA": -39.7, "HSE06": 31.3}, {"member": "1 Sb for Ti", "r²SCAN+rVV10": -8.5, "PBEsol": -6.3, "LDA": -12.2, "HSE06": 11.3}, {"member": "1 Ta for Ti", "r²SCAN+rVV10": -18.3, "PBEsol": -15.5, "LDA": -21.9, "HSE06": -0.8}, {"member": "1 V for Ti", "r²SCAN+rVV10": -28.1, "PBEsol": -21.9, "LDA": -30.2, "HSE06": -7.8}], "agreement": {"margin": 1.5, "all methods": {"on_each_member's_sign": {"agree": 1, "disagree": 4, "too_close_to_tell": 1}, "on_each_pair's_order": {"agree": 10, "disagree": 5}}, "PBEsol against r²SCAN+rVV10": {"on_each_member's_sign": {"agree": 5, "disagree": 1}, "on_each_pair's_order": {"agree": 14, "disagree": 1}, "mean_difference": 2.85, "mean_absolute_difference_as_percent_of_the_mean_size": 30.5, "mean_absolute_difference_in_changes_between_members_as_percent_of_their_mean_size": 33.5}, "LDA against r²SCAN+rVV10": {"on_each_member's_sign": {"agree": 6, "disagree": 0}, "on_each_pair's_order": {"agree": 11, "disagree": 4}, "mean_difference": -8.22, "mean_absolute_difference_as_percent_of_the_mean_size": 62.3, "mean_absolute_difference_in_changes_between_members_as_percent_of_their_mean_size": 93.9}, "HSE06 against r²SCAN+rVV10": {"on_each_member's_sign": {"agree": 1, "disagree": 4, "too_close_to_tell": 1}, "on_each_pair's_order": {"agree": 14, "disagree": 1}, "mean_difference": 22.0, "mean_absolute_difference_as_percent_of_the_mean_size": 167.1, "mean_absolute_difference_in_changes_between_members_as_percent_of_their_mean_size": 58.7}}}, {"quantity": "the brookite phase's energy over the rutile one's, in meV per formula unit", "methods_and_checks": ["DFT in VASP at 0 K, in small ordered cells, from structures that the learned potential PET-MAD proposed. Each functional has its own relaxations, but for HSE06, which is on the r²SCAN+rVV10 structures. Of the checks against measurements that bear on such cells, r²SCAN+rVV10 passed none and missed 1, as the members' records say. A doped cell is one arrangement in one shape of cell, either of which can decide the sign of a change. Every method here puts undoped anatase, brookite and α-PbO₂-type TiO₂ below rutile, though all three are measured to lie above it."], "members": [{"member": "1 Cl for O", "r²SCAN+rVV10": -6.3, "PBEsol": -27.2, "LDA": -20.3, "HSE06": -28.6}, {"member": "1 F for O", "r²SCAN+rVV10": -10.4, "PBEsol": -34.2, "LDA": -24.9, "HSE06": -34.8}, {"member": "1 P for Ti", "r²SCAN+rVV10": 4.5, "PBEsol": -28.2, "LDA": -42.0, "HSE06": -2.0}, {"member": "1 Sb for Ti", "r²SCAN+rVV10": 10.0, "PBEsol": -16.2, "LDA": -5.3, "HSE06": -14.0}, {"member": "1 Ta for Ti", "r²SCAN+rVV10": -5.6, "PBEsol": -31.4, "LDA": -21.5, "HSE06": -32.4}, {"member": "1 V for Ti", "r²SCAN+rVV10": -12.9, "PBEsol": -35.2, "LDA": -26.9, "HSE06": -35.0}], "agreement": {"margin": 1.5, "all methods": {"on_each_member's_sign": {"agree": 4, "disagree": 2}, "on_each_pair's_order": {"agree": 8, "disagree": 5, "too_close_to_tell": 2}}, "PBEsol against r²SCAN+rVV10": {"on_each_member's_sign": {"agree": 4, "disagree": 2}, "on_each_pair's_order": {"agree": 12, "disagree": 0, "too_close_to_tell": 3}, "mean_difference": -25.3, "mean_absolute_difference_as_percent_of_the_mean_size": 305.2, "mean_absolute_difference_in_changes_between_members_as_percent_of_their_mean_size": 45.5}, "LDA against r²SCAN+rVV10": {"on_each_member's_sign": {"agree": 4, "disagree": 2}, "on_each_pair's_order": {"agree": 10, "disagree": 4, "too_close_to_tell": 1}, "mean_difference": -20.0, "mean_absolute_difference_as_percent_of_the_mean_size": 241.9, "mean_absolute_difference_in_changes_between_members_as_percent_of_their_mean_size": 105.7}, "HSE06 against r²SCAN+rVV10": {"on_each_member's_sign": {"agree": 4, "disagree": 2}, "on_each_pair's_order": {"agree": 12, "disagree": 1, "too_close_to_tell": 2}, "mean_difference": -21.0, "mean_absolute_difference_as_percent_of_the_mean_size": 253.7, "mean_absolute_difference_in_changes_between_members_as_percent_of_their_mean_size": 68.9}}}]}